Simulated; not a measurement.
{"title": "Ge₂H₆(g) → Ge₂H₅* + H*, at an adatom and the nearest rest atom (bare Ge and bare Ge) on Ge(111)-2×2 with adatoms", "sort": "dissociative adsorption", "process": "epitaxy on Ge from the vapour, or its doping, pretreatment or contamination", "equation": "Ge₂H₆(g) → Ge₂H₅* + H*", "surface": "Ge(111)-2×2 with adatoms: one adatom over a second-layer atom (the T4 site) and one rest atom in each 2×2 unit, as a model of the clean face's larger reconstruction. It is clean. The site is an adatom and the nearest rest atom (Ge and Ge), which are bare. In the equation, * marks a group on the surface.", "molecules": ["digermane"], "series": [{"series": "dissociative adsorption, as the reaction changes (crystal: Ge; face: (111)-2×2 with adatoms; cover of the other sites: none; at an adatom and the nearest rest atom (bare Ge and bare Ge))", "what_changes": "the reaction", "here": "Ge₂H₆(g) → Ge₂H₅* + H*"}, {"series": "dissociative adsorption, as the crystal changes (reaction: Ge₂H₆(g) → Ge₂H₅* + H*; face: (111)-2×2 with adatoms; cover of the other sites: none; site: an adatom and the nearest rest atom)", "what_changes": "the crystal", "here": "Ge, at an adatom and the nearest rest atom (bare Ge and bare Ge)"}, {"series": "dissociative adsorption, as the face changes (reaction: Ge₂H₆(g) → Ge₂H₅* + H*; crystal: Ge; cover of the other sites: none)", "what_changes": "the face", "here": "(111)-2×2 with adatoms, at an adatom and the nearest rest atom (bare Ge and bare Ge)"}], "method": {"slab": "The slab has 8 atomic layers, and was built at the bulk's r²SCAN+rVV10 lattice constants. Its lowest two layers are held, as is the underside's ending of H. The top's reconstruction and cover were chosen, and weren't tested against others. For this record DFT relaxed all but the 36 held atoms of the slab's 111 (Ge₉₉H₁₂), in a periodic cell of 13.86 by 13.86 Å at 60° (1.66 nm²) that is 32.5 Å high.", "dft": "Plane-wave PAW DFT in our DFT code, with a cutoff of 510 eV (around which the plane waves fade out), a 2×2 mesh of k-points shifted from Γ by 0.5 and 0.5 of a step, Gaussian smearing of 0.02 eV and a dipole correction. Each gas is one molecule in a box, at the same cutoff. Structures were converged on r²SCAN+rVV10's own forces, to 0.03 eV/Å unless a doubt says otherwise, by our optimiser, in which a learned potential only chooses the next point. Each energy is then a single point with a search for lower electronic states, magnetic ones included. The values in HSE06-D3(BJ), rev-vdW-DF2 and RPBE are such single points on r²SCAN+rVV10's structures, and not those methods' own minima or saddles. RPBE has no dispersion term, so can put a state that dispersion binds, as it does a large adsorbed molecule, far too high.", "search": "Paths were searched with the potential PET-MAD (PET-MAD-S 1.6, learned from r²SCAN without spin), with D3(BJ) added. From 4 choices of reacting atoms it relaxed 112 poses with the bonds half made, tried to climb from 17 of them to saddles, and drove the bonds from 10 other starts, and found 24 paths, repeats included. The choices were of these sorts: Ge₂H₅ goes to the Ge adatom and H to the Ge rest atom; Ge₂H₅ goes to the Ge rest atom and H to the Ge adatom. 6 of the lowest paths were then tried in DFT. The record gives one that runs downhill from the gas if there is one, and otherwise the lowest, preferring those without side reactions. Each saddle has a negative curvature in DFT, and was followed down on both sides. A lower path, or another reaction altogether, may exist. Any barrier between the gas and the path's start wasn't searched for in DFT.", "zero_point_terms": "They are harmonic, from the vibrations of 19 atoms at and around the reacting bonds, with all the others held. Each is for r²SCAN+rVV10's own states, and needn't suit a method whose value is between others.", "warnings": "The optimiser's points go through the program's interface for dynamics, which can warn of a trajectory's energy whenever the search jumps to an unrelated structure. A real change of electronic state at a given structure shows against its single point, and is then listed as a doubt."}, "known_errors": ["This sort of step missed our check against measurements. Against 3 measured activation energies of hydrides' and HCl's sticking on Si(001) and Ge(001), with zero-point terms added and the lowest of our mechanisms for each, r²SCAN+rVV10 was off by 0.33 eV on average (98% of their mean size), and too low in each. On the same structures the error was 0.26 eV (77%) in HSE06-D3(BJ), 0.21 eV (62%) in rev-vdW-DF2, 0.19 eV (57%) in RPBE. An apparent activation energy of sticking is only a rough measure of the saddle's energy from the gas.", "In 94 random steps of this kind, a second search with two to four times the tries found a path more than 0.1 eV lower, or one with no barrier, in 6, where barriers averaged 1.0 eV. Six slower ones hadn't ended, and neither search can find a mechanism that wasn't among its routes.", "On our structures, mostly of non-metals, VASP's single points repeated 133 of r²SCAN+rVV10's barriers to 0.008 eV on average (1% of their mean size), and 159 reaction energies to 0.012 eV (1%). A finer k-mesh moved such values by under 0.01 eV on average (under 1%), and by 0.17 eV at most.", "Energies are electronic ones, extrapolated to no smearing, with no zero-point, thermal or entropy terms and no spin–orbit coupling. They hold for this slab and coverage, and the slab's size wasn't varied for this case."], "doubts": ["Some of these results are doubtful; see the notes after them."], "reacting_bonds": {"site_and_mechanism": "Ge₂H₅ goes to the Ge adatom and H to the Ge rest atom", "bonds_to_form": ["Ge113–Ge110", "H114–Ge3"], "bonds_to_break": ["Ge113–H114"], "bonds_free_to_break_or_stay": ["Ge110–Ge4"]}, "outcome": "One saddle was found on the path.", "values": [{"quantity": "barrier", "definition": "The energy of the saddle less that of the path's start.", "eV": null}, {"quantity": "saddle's energy from the gas", "definition": "The energy of the saddle less that of the reactants apart. It's negative where the saddle lies below the gas's level.", "eV": null}, {"quantity": "reverse barrier", "definition": "The energy of the saddle less that of the path's end.", "eV": null}, {"quantity": "largest rise", "definition": "Each method's own largest rise from one state to a later one, between the reactants and the products, among the states that it calculated. In r²SCAN+rVV10 it's from the path's start to the saddle.", "eV": null}, {"quantity": "adsorption energy", "definition": "The energy of the path's start less that of the reactants apart. It's negative where the gas binds, before it reacts. Only places near the reacting sites were searched.", "eV": {"r²SCAN+rVV10": -0.36, "HSE06-D3(BJ)": -0.56, "rev-vdW-DF2": -0.35, "RPBE": 0.19}, "agreement": "The slab's 3 methods with dispersion agree on the sign, and span 0.21 eV, or 58% of r²SCAN+rVV10's value. RPBE, without dispersion, has the opposite sign to r²SCAN+rVV10.", "zero_point_term_to_add_eV": {"r²SCAN+rVV10": 0.01}}, {"quantity": "reaction energy", "definition": "The energy of the path's end less that of the reactants apart. It's negative where the step releases energy. The product is the minimum in which this path ends, and may not be the lowest.", "eV": {"r²SCAN+rVV10": -1.18, "HSE06-D3(BJ)": -1.4, "rev-vdW-DF2": -0.85, "RPBE": -0.45}, "agreement": "The slab's 3 methods with dispersion agree on the sign, and span 0.55 eV, or 47% of r²SCAN+rVV10's value. RPBE, without dispersion, has the same sign as r²SCAN+rVV10.", "zero_point_term_to_add_eV": {"r²SCAN+rVV10": 0.02}}, {"quantity": "reaction energy to the lowest product found", "definition": "The same equation's energy, to the lowest product of a separate search over sites and conformers, which a learned potential proposed and DFT relaxed. No path to that product was calculated. This case's series take this value. Its route or site, before it relaxed: Ge₂H₅ goes to the Ge rest atom and H to the Ge adatom. In it Ge3 is bonded to Ge113, Ge14, Ge15 and Ge17; Ge110 is bonded to H114, Ge6, Ge2, Ge4 and Ge16; Ge113 is bonded to H116, H115, Ge112 and Ge3; H114 is bonded to Ge110. It's the lower of the two in r²SCAN+rVV10, but in RPBE the product of the plain reaction energy lies lower.", "eV": {"r²SCAN+rVV10": -1.24, "HSE06-D3(BJ)": -1.52, "rev-vdW-DF2": -0.9, "RPBE": -0.33}, "agreement": "The slab's 3 methods with dispersion agree on the sign, and span 0.62 eV, or 50% of r²SCAN+rVV10's value. RPBE, without dispersion, has the same sign as r²SCAN+rVV10."}], "notes": ["No rate is given, since the barrier or the vibrations that were calculated don't support one."], "states": {"about": "All of these are r²SCAN+rVV10's, unless a key names another method. An atom's number is its place in the cell, and a bonded neighbour is any atom within about 1.3 times the sum of the covalent radii, which at a saddle can be a mere contact. Energies count from the surface before the step, with any arriving gas far away. An imaginary wavenumber is from DFT's curvature along a direction that the optimiser's model gave, so its size is a lower limit. Stiff vibrations are the harmonic ones above 1300 cm⁻¹, of the atoms around the reacting bonds alone. Bader's charges are left out where their basins were doubtful, and on a slab with covalent bonds between like atoms, where their signs can mislead. Löwdin's are on another scale, and are too positive by the electrons that their orbitals miss, as their mean shows. A slab's gap and edges are those of the whole thin slab at its k-points, surface states and underside included, so they aren't the material's own. Those points omit Γ, so they can overstate even the slab's gap, and serve only to compare states. Where a molecule has no bound empty level, its LUMO is a state of its box. The dipole is the whole cell's, and is positive where its positive end is on top.", "in_order": [{"state": "the surface before the step", "is": "a minimum", "lengths_Å": {"Ge110–Ge4": 2.63}, "bonded_neighbours_Å": {"Ge3": "Ge14 2.48, Ge17 2.48, Ge15 2.48", "Ge4": "Ge16 2.49, Ge13 2.50, Ge18 2.50, Ge110 2.63", "Ge110": "Ge16 2.59, Ge2 2.62, Ge4 2.63, Ge6 2.63"}, "loewdin_charges_e": {"Ge3": -0.09, "Ge4": 0.03, "Ge110": 0.11, "mean of all atoms": 0.03}, "gap_eV": {"r²SCAN+rVV10": 0.6, "HSE06-D3(BJ)": 0.87}, "band_edges_from_the_vacuum_eV": {"r²SCAN+rVV10": {"highest_filled": -4.81, "lowest_empty": -4.21}, "HSE06-D3(BJ)": {"highest_filled": -4.88, "lowest_empty": -4.0}}, "dipole_e_Å": -0.27}, {"state": "the arriving gas", "is": "a molecule of Ge₂H₆", "lengths_Å": {"Ge113–H114": 1.52}, "stiff_vibrations_per_cm": [2136, 2141, 2145, 2146, 2155, 2156], "bonded_neighbours_Å": {"Ge113": "H115 1.52, H116 1.52, H114 1.52, Ge112 2.40", "H114": "Ge113 1.52"}, "loewdin_charges_e": {"Ge113": 0.28, "H114": -0.04, "mean of all atoms": 0.04}, "homo_lumo_gap_eV": {"r²SCAN+rVV10": 6.99, "HSE06-D3(BJ)": 7.16}}, {"state": "the path's start", "is": "a minimum", "energy_eV": -0.36, "lengths_Å": {"Ge113–Ge110": 4.02, "H114–Ge3": 3.28, "Ge113–H114": 1.53, "Ge110–Ge4": 2.63}, "stiff_vibrations_per_cm": [2107, 2121, 2132, 2132, 2141, 2144], "bonded_neighbours_Å": {"Ge3": "Ge14 2.48, Ge15 2.48, Ge17 2.48", "Ge4": "Ge16 2.50, Ge13 2.50, Ge18 2.50, Ge110 2.63", "Ge110": "Ge16 2.59, Ge4 2.63, Ge6 2.63, Ge2 2.63", "Ge113": "H114 1.53, H116 1.53, H115 1.53, Ge112 2.40", "H114": "Ge113 1.53"}, "loewdin_charges_e": {"Ge3": -0.1, "Ge4": 0.03, "Ge110": 0.11, "Ge113": 0.27, "H114": -0.04, "mean of all atoms": 0.03}, "gap_eV": {"r²SCAN+rVV10": 0.59, "HSE06-D3(BJ)": 0.86}, "dipole_e_Å": -0.22}, {"state": "the saddle", "is": "a saddle", "energy_eV": 0.58, "lengths_Å": {"Ge113–Ge110": 2.84, "H114–Ge3": 1.81, "Ge113–H114": 1.83, "Ge110–Ge4": 2.92}, "angles_deg": {"H114–Ge113–Ge110": 81, "Ge4–Ge110–Ge113": 165, "Ge113–H114–Ge3": 169}, "imaginary_wavenumber_per_cm": 644, "stiff_vibrations_per_cm": [1910, 2056, 2089, 2109, 2130], "bonded_neighbours_Å": {"Ge3": "H114 1.81, Ge14 2.44, Ge17 2.45, Ge15 2.49", "Ge4": "Ge16 2.46, Ge13 2.51, Ge18 2.51, Ge110 2.92", "Ge110": "Ge6 2.58, Ge2 2.58, Ge16 2.71, Ge113 2.84, Ge4 2.92", "Ge113": "H116 1.54, H115 1.56, H114 1.83, Ge112 2.42, Ge110 2.84", "H114": "Ge3 1.81, Ge113 1.83"}, "loewdin_charges_e": {"Ge3": -0.02, "Ge4": 0.01, "Ge110": 0.12, "Ge113": 0.08, "H114": 0.0, "mean of all atoms": 0.03}, "gap_eV": {"r²SCAN+rVV10": 0.48, "HSE06-D3(BJ)": 0.66}, "dipole_e_Å": -0.38}, {"state": "the path's end", "is": "a minimum", "energy_eV": -1.18, "lengths_Å": {"Ge113–Ge110": 2.45, "H114–Ge3": 1.54, "Ge113–H114": 4.95, "Ge110–Ge4": 2.61}, "stiff_vibrations_per_cm": [2042, 2099, 2112, 2115, 2127, 2131], "bonded_neighbours_Å": {"Ge3": "H114 1.54, Ge14 2.43, Ge15 2.43, Ge17 2.43", "Ge4": "Ge16 2.47, Ge18 2.52, Ge13 2.52, Ge110 2.61", "Ge110": "Ge113 2.45, Ge6 2.59, Ge2 2.61, Ge4 2.61, Ge16 2.91", "Ge113": "H115 1.53, H116 1.53, Ge112 2.41, Ge110 2.45", "H114": "Ge3 1.54"}, "loewdin_charges_e": {"Ge3": 0.09, "Ge4": 0.01, "Ge110": 0.07, "Ge113": 0.18, "H114": -0.02, "mean of all atoms": 0.03}, "gap_eV": {"r²SCAN+rVV10": 0.52, "HSE06-D3(BJ)": 0.79}, "dipole_e_Å": -0.11}]}, "structures": {"about": "Positions in Å of the reacting groups and the atoms that hold them, with the vacuum along +z. The slab is periodic in its plane, so two bonded atoms may be printed a cell apart. The minima and saddles are r²SCAN+rVV10's.", "the path's start": "Ge2 9.29 0.10 18.03; Ge3 5.77 2.00 18.76; Ge4 12.60 2.01 18.02; Ge6 9.29 3.92 18.03; Ge13 13.77 -0.14 17.50; Ge14 6.84 0.15 17.51; Ge15 3.63 2.01 17.50; Ge16 10.38 2.02 16.86; Ge17 6.84 3.86 17.51; Ge18 13.77 4.15 17.50; Ge110 10.40 2.01 19.46; Ge112 7.95 6.13 21.47; Ge113 8.24 3.89 22.28; H114 7.53 2.89 21.38; H115 9.73 3.55 22.31; H116 7.69 3.77 23.70; H117 8.83 7.11 22.23; H118 8.33 6.20 19.99; H119 6.49 6.57 21.60", "the saddle": "Ge2 9.30 0.10 18.01; Ge3 5.88 2.00 18.50; Ge4 12.57 2.01 18.14; Ge6 9.30 3.92 18.01; Ge13 13.76 -0.12 17.53; Ge14 6.90 0.06 17.42; Ge15 3.58 2.01 17.56; Ge16 10.45 2.01 16.90; Ge17 6.90 3.95 17.42; Ge18 13.77 4.13 17.53; Ge110 10.04 2.01 19.58; Ge112 7.14 4.75 21.66; Ge113 7.93 2.47 21.44; H114 6.94 2.07 19.96; H115 9.33 2.55 22.14; H116 7.15 1.56 22.39; H117 7.43 5.34 23.03; H118 7.79 5.64 20.60; H119 5.63 4.80 21.41", "the path's end": "Ge2 9.38 0.20 18.11; Ge3 5.77 2.01 18.21; Ge4 12.47 2.01 18.10; Ge6 9.39 3.81 18.10; Ge13 13.71 -0.10 17.54; Ge14 6.96 0.02 17.48; Ge15 3.46 2.01 17.45; Ge16 10.39 2.01 16.77; Ge17 6.97 3.99 17.47; Ge18 13.72 4.12 17.53; Ge110 10.39 2.03 19.68; Ge112 8.88 4.61 21.98; Ge113 10.10 2.53 22.06; H114 5.76 2.01 19.75; H115 11.45 2.70 22.76; H116 9.31 1.45 22.78; H117 8.55 5.16 23.36; H118 9.71 5.64 21.22; H119 7.58 4.38 21.21"}, "notes_on_the_results": {"doubts": ["Another proposed path, which might be lower, came to nothing in DFT. It reacted in another way first."]}, "run_times": ["relaxations with the learned potential PET-MAD and D3(BJ) (111 atoms): 57 s on 8 vCPUs (AMD EPYC).", "search for the step's paths with the learned potential PET-MAD and D3(BJ) (119 atoms): 1,408 s on 16 vCPUs (Intel Xeon).", "r²SCAN+rVV10 relaxation in our DFT code, with the learned potential PET-MAD choosing the steps, 7 runs (111 to 119 atoms): 125 to 620 s each on 16 vCPUs (AMD EPYC).", "r²SCAN+rVV10 single point in our DFT code, with a search for lower electronic states, 10 runs (111 to 119 atoms): 431 to 1,414 s each on 16 vCPUs (AMD EPYC, AMD EPYC 9755, Intel Xeon).", "r²SCAN+rVV10 relaxation of a molecule in our DFT code, with the learned potential PET-MAD choosing the steps (8 atoms): 21 s on 8 vCPUs (AMD EPYC).", "r²SCAN+rVV10 single point of a molecule in our DFT code, with a search for lower electronic states (8 atoms): 20 s on 8 vCPUs (AMD EPYC).", "r²SCAN+rVV10 search for saddles and their ends in our DFT code, with the learned potential PET-MAD choosing the steps (119 atoms): 14,946 s on 16 vCPUs (Intel Xeon).", "search for the lowest product with the learned potential PET-MAD and D3(BJ) (119 atoms): 227 s on 16 vCPUs (Intel Xeon).", "rev-vdW-DF2 single point in our DFT code, with a search for lower electronic states, 2 runs (111 to 119 atoms): 278 to 736 s each on 16 vCPUs (AMD EPYC, Intel Xeon).", "RPBE single point in our DFT code, with a search for lower electronic states, 2 runs (111 to 119 atoms): 697 to 1,176 s each on 16 vCPUs (AMD EPYC 9755, Intel Xeon).", "HSE06-D3(BJ) single point in our DFT code, with a search for lower electronic states (119 atoms): 40 s on one H100.", "rev-vdW-DF2 single point of a molecule in our DFT code, with a search for lower electronic states (8 atoms): 14 s on 8 vCPUs (AMD EPYC).", "RPBE single point of a molecule in our DFT code, with a search for lower electronic states (8 atoms): 6 s on 8 vCPUs (AMD EPYC).", "HSE06-D3(BJ) single point of a molecule in our DFT code, with a search for lower electronic states (8 atoms): 18 s on 8 vCPUs (AMD EPYC).", "HSE06-D3(BJ) single point in our DFT code, with a search for lower electronic states (111 atoms): 895 s on 32 vCPUs (Intel Xeon).", "rev-vdW-DF2 single points on 3 structures in our DFT code, with a search for lower electronic states (119 atoms): 1,061 s on 16 vCPUs (AMD EPYC).", "RPBE single points on 3 structures in our DFT code, with a search for lower electronic states (119 atoms): 994 s on 16 vCPUs (AMD EPYC).", "HSE06-D3(BJ) single points on 3 structures in our DFT code, with a search for lower electronic states (119 atoms): 116 s on one H100.", "r²SCAN+rVV10 force constants by finite differences in our DFT code, 4 runs (111 to 119 atoms): 2,584 to 4,670 s each on 16 vCPUs (AMD EPYC, Intel Xeon).", "r²SCAN+rVV10 force constants by finite differences in our DFT code (8 atoms): 106 s on 8 vCPUs (AMD EPYC)."]}